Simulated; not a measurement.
{"material": "Cu(111) on YAlO₃(100) (orthorhombic perovskite structure)", "family": "metal films on oxides and halides", "design": {"metal": "Cu(111)", "substrate": "YAlO3(100)"}, "interface": "Cu(111) on YAlO₃(100) (orthorhombic perovskite structure)", "metal_structure": "fcc", "model": "A clean film on a clean face, at 0 K. It is strained to a common cell with at least six of its atoms to a layer, and never to a smaller one or a multiple of that, even where the two lattices match, so it usually meets the face at many different sites. The work of adhesion is the work to part them, or twice the metal's surface energy if that is less. The contact angle follows from it by the Young–Dupré equation.", "method": "r²SCAN+rVV10 with PAW at 450 eV, in the DFT code. The learned potential PET-MAD searched for the face's reconstruction and the film's placing, and DFT relaxed the lowest that it found, with the ceramic's lower half held and the film's outer layers rigid. There is no dipole correction. Each material's crystal and surface energy, and an insulator's band edges, were calculated once beforehand, and aren't among this design's timed runs.", "check_against_measurements": {"summary": "The work of adhesion was compared with published wetting, mostly read at second hand (Harding 1970, Ogino 1973, Li 1992, Gladkikh 2015, and others). Nearly all is of liquid drops, whose works were divided by 0.78, the median ratio of the liquids' measured tensions to the calculated surface energies. On 46 pairs, changes were 0.73 J/m² off, against 0.84 for predicting none, but changes of substrate alone were no better than predicting none, and Fe, Co and Ni on silica came out about 1 J/m² too low. So the least change is supported only for a change of metal. A single contact angle, fitted to all pairs, does better, at 0.60. Pairs that reacted in the laboratory were left out, though some are allowed here, such as Ti on MgO. The angle was not scored, and the height and the barrier are unchecked. Three pairs that were found later, on Y₂O₃ and BaTiO₃, were missed by 0.4 to 0.6 J/m², and leave those figures nearly as they are. Only 16 of the listed crystals were compared, so the rest are unchecked, as are films of Sb, Bi and compounds.", "properties": {"work of adhesion": {"bar": "missed, with an error in a change of 0.73 J/m² where at most 0.45 was allowed, and 73% of signs right where 80% were needed", "least_change_taken_as_resolved": "0.8 J/m²"}}, "failed": {"a work of adhesion's change between two substrates": "an error in a change of 0.68 J/m², against a bar of 0.45 and 0.60 for predicting no change"}}, "work_of_adhesion_J_per_m2": 1.18, "work_to_part_J_per_m2": 1.18, "work_to_part_before_sides_relax_J_per_m2": 1.38, "work_to_part_by_PET_MAD_J_per_m2": 0.84, "given_back_as_sides_relax_J_per_m2": {"film": 0.07, "ceramic": 0.13}, "contact_angle_degrees": 111, "metal_surface_energy_J_per_m2": 1.85, "ceramic_surface_energy_mean_of_both_faces_J_per_m2": 1.93, "first_layer_above_highest_ceramic_atom_angstrom": 2.03, "first_layer_to_nearest_ceramic_atom": {"Cu–O": {"least_angstrom": 2.02, "mean_angstrom": 2.73, "film_atoms": 14, "film_atoms_near_the_least": 4, "near_means_within_angstrom": 0.35}, "Cu–Y": {"least_angstrom": 2.82, "mean_angstrom": 3.41, "film_atoms": 14, "film_atoms_near_the_least": 3, "near_means_within_angstrom": 0.35}, "Cu–Al": {"least_angstrom": 3.16, "mean_angstrom": 3.59, "film_atoms": 14, "film_atoms_near_the_least": 8, "near_means_within_angstrom": 0.35}}, "in_the_top_angstrom_of_a_cell_of_the_bare_face": "4 O, 1 Y and 2 Al", "area_angstrom2": 76.1, "film_principal_strains": [0.0488, -0.056], "angle_as_laid_between_film_shortest_in_plane_bond_and_face_shortest_repeat_degrees": 0.0, "k_mesh": [5, 2, 1], "electron_barrier_with_HSE06_edges_eV": 3.36, "ceramic_HSE06_gap_on_its_mesh_eV": 7.38, "barrier_range_over_the_middle_atoms_eV": 0.21, "barrier_definition": "The bulk's HSE06 conduction edge, lined up on the electrostatic potential at the slab's middle atoms, less the slab's r²SCAN+rVV10 Fermi level. The range is the span of those atoms' line-ups. That span is between single sites of a thin, relaxed slab, and isn't the mean's error. In 173 test designs the innermost atoms alone moved the mean by at most about 0.25 eV.", "bulk_HSE06_and_r2SCAN_edges_seconds_on_16_CPUs": 37, "crystals": ["YAlO₃ is indexed in Pnma, with a = 5.310 Å, b = 7.362 Å, c = 5.168 Å, as DFT relaxed it. It started from the Materials Project's entry mp-3792, which PET-MAD relaxed first."], "structure_relaxed_by_PET_MAD": {"cell_angstrom": [[0.0, 5.168, 0.0], [-14.724, 0.0, 0.0], [0.0, 0.0, 29.141]], "elements": ["O", "O", "O", "O", "Y", "Y", "O", "O", "Al", "Al", "Al", "Al", "O", "O", "Y", "Y", "O", "O", "O", "O", "O", "O", "O", "O", "Y", "Y", "O", "O", "Al", "Al", "Al", "Al", "O", "O", "Y", "Y", "O", "O", "O", "O", "O", "O", "O", "O", "Y", "Y", "O", "O", "Al", "Al", "Al", "Al", "O", "O", "Y", "Y", "O", "O", "O", "O", "O", "O", "O", "O", "Y", "Y", "O", "O", "Al", "Al", "Al", "Al", "O", "O", "Y", "Y", "O", "O", "O", "O", "Cu", "Cu", "Cu", "Cu", "Cu", "Cu", "Cu", "Cu", "Cu", "Cu", "Cu", "Cu", "Cu", "Cu", "Cu", "Cu", "Cu", "Cu", "Cu", "Cu", "Cu", "Cu", "Cu", "Cu", "Cu", "Cu", "Cu", "Cu", "Cu", "Cu", "Cu", "Cu", "Cu", "Cu", "Cu", "Cu", "Cu", "Cu", "Cu", "Cu", "Cu", "Cu", "Cu", "Cu", "Cu", "Cu", "Cu", "Cu", "Cu", "Cu", "Cu", "Cu", "Cu", "Cu", "Cu", "Cu"], "positions_angstrom": [[-7.246, 1.644, 5.5], [-14.608, 1.644, 5.5], [-3.8, 1.644, 5.5], [-11.162, 1.644, 5.5], [-1.842, 2.442, 6.146], [-9.204, 2.442, 6.146], [-5.522, 4.74, 6.19], [-12.885, 4.74, 6.19], [-14.622, 0.127, 6.499], [-7.26, 0.127, 6.499], [-3.785, 0.127, 6.499], [-11.147, 0.127, 6.499], [-1.841, 0.217, 6.425], [-9.203, 0.217, 6.425], [-5.522, 2.555, 6.552], [-12.885, 2.555, 6.552], [-3.39, 3.669, 7.439], [-10.752, 3.669, 7.439], [-0.292, 3.669, 7.439], [-7.655, 3.669, 7.439], [-4.002, 1.036, 8.054], [-11.364, 1.036, 8.054], [-7.042, 1.036, 8.054], [-14.404, 1.036, 8.054], [-1.841, 5.053, 8.748], [-9.203, 5.053, 8.748], [-5.522, 3.032, 8.93], [-12.884, 3.032, 8.93], [-14.692, 2.597, 9.038], [-7.33, 2.597, 9.038], [-3.714, 2.597, 9.038], [-11.076, 2.597, 9.038], [-1.841, 2.172, 9.087], [-9.203, 2.172, 9.087], [-5.522, 0.053, 9.427], [-12.884, 0.053, 9.427], [-0.323, 4.102, 10.169], [-7.685, 4.102, 10.169], [-3.358, 4.102, 10.169], [-10.72, 4.102, 10.169], [-7.051, 1.525, 10.691], [-14.416, 1.523, 10.695], [-3.99, 1.525, 10.695], [-11.357, 1.524, 10.694], [-1.845, 2.628, 11.374], [-9.2, 2.627, 11.37], [-5.521, 4.74, 11.676], [-12.884, 4.738, 11.676], [-0.016, -0.013, 11.78], [-7.377, -0.008, 11.774], [-3.667, -0.01, 11.78], [-11.028, -0.014, 11.773], [-1.841, 0.432, 11.921], [-9.205, 0.432, 11.903], [-5.523, 2.489, 12.073], [-12.887, 2.491, 12.066], [-3.356, 3.604, 12.791], [-10.714, 3.596, 12.781], [-0.327, 3.594, 12.783], [-7.69, 3.605, 12.779], [-4.002, 1.034, 13.452], [-11.353, 1.011, 13.46], [-7.047, 1.03, 13.442], [-14.41, 1.016, 13.459], [-1.84, 5.127, 14.215], [-9.214, 5.123, 14.192], [-5.537, 2.903, 14.354], [-12.871, 2.896, 14.334], [-0.08, 2.642, 14.326], [-7.452, 2.656, 14.322], [-3.603, 2.654, 14.337], [-10.952, 2.639, 14.32], [-1.844, 2.136, 14.584], [-9.196, 2.116, 14.559], [-5.535, 5.101, 14.857], [-12.874, 5.081, 14.87], [-0.179, 4.124, 15.383], [-7.587, 4.154, 15.375], [-3.506, 4.154, 15.383], [-10.819, 4.097, 15.41], [-8.089, 4.438, 17.319], [-8.14, 7.015, 17.454], [-10.305, 6.053, 17.474], [-12.421, 4.949, 17.666], [-10.347, 8.665, 17.333], [-12.393, 7.425, 17.432], [-14.47, 6.358, 17.48], [-16.587, 5.268, 17.587], [-14.503, 8.946, 17.343], [-16.582, 7.758, 17.486], [-18.691, 6.677, 17.471], [-6.057, 5.64, 17.609], [-18.652, 9.272, 17.362], [-6.028, 8.122, 17.508], [-6.726, 4.265, 19.537], [-6.734, 6.885, 19.585], [-8.797, 5.711, 19.453], [-10.899, 4.638, 19.55], [-8.835, 8.349, 19.419], [-10.92, 7.262, 19.502], [-13.038, 6.175, 19.607], [-15.104, 4.998, 19.526], [-13.036, 8.71, 19.52], [-15.13, 7.625, 19.505], [-17.234, 6.509, 19.56], [-19.308, 5.337, 19.532], [-17.229, 9.069, 19.522], [-19.325, 7.972, 19.516], [-5.252, 4.067, 21.585], [-5.252, 6.652, 21.585], [-7.355, 5.544, 21.585], [-9.459, 4.437, 21.585], [-7.355, 8.128, 21.585], [-9.459, 7.021, 21.585], [-11.562, 5.913, 21.585], [-13.666, 4.806, 21.585], [-11.562, 8.498, 21.585], [-13.666, 7.39, 21.585], [-15.769, 6.282, 21.585], [-17.872, 5.175, 21.585], [-15.769, 8.867, 21.585], [-17.872, 7.759, 21.585], [-8.056, 4.314, 23.641], [-8.056, 6.898, 23.641], [-10.16, 5.79, 23.641], [-12.263, 4.683, 23.641], [-10.16, 8.374, 23.641], [-12.263, 7.267, 23.641], [-14.367, 6.16, 23.641], [-16.47, 5.052, 23.641], [-14.367, 8.744, 23.641], [-16.47, 7.636, 23.641], [-18.574, 6.529, 23.641], [-5.953, 5.421, 23.641], [-18.574, 9.113, 23.641], [-5.953, 8.005, 23.641]]}, "structure_relaxed_by_DFT": {"cell_angstrom": [[0.0, 5.168, 0.0], [-14.724, 0.0, 0.0], [0.0, 0.0, 29.141]], "elements": ["O", "O", "O", "O", "Y", "Y", "O", "O", "Al", "Al", "Al", "Al", "O", "O", "Y", "Y", "O", "O", "O", "O", "O", "O", "O", "O", "Y", "Y", "O", "O", "Al", "Al", "Al", "Al", "O", "O", "Y", "Y", "O", "O", "O", "O", "O", "O", "O", "O", "Y", "Y", "O", "O", "Al", "Al", "Al", "Al", "O", "O", "Y", "Y", "O", "O", "O", "O", "O", "O", "O", "O", "Y", "Y", "O", "O", "Al", "Al", "Al", "Al", "O", "O", "Y", "Y", "O", "O", "O", "O", "Cu", "Cu", "Cu", "Cu", "Cu", "Cu", "Cu", "Cu", "Cu", "Cu", "Cu", "Cu", "Cu", "Cu", "Cu", "Cu", "Cu", "Cu", "Cu", "Cu", "Cu", "Cu", "Cu", "Cu", "Cu", "Cu", "Cu", "Cu", "Cu", "Cu", "Cu", "Cu", "Cu", "Cu", "Cu", "Cu", "Cu", "Cu", "Cu", "Cu", "Cu", "Cu", "Cu", "Cu", "Cu", "Cu", "Cu", "Cu", "Cu", "Cu", "Cu", "Cu", "Cu", "Cu", "Cu", "Cu"], "positions_angstrom": [[-7.246, 1.644, 5.5], [-14.608, 1.644, 5.5], [-3.8, 1.644, 5.5], [-11.162, 1.644, 5.5], [-1.842, 2.442, 6.146], [-9.204, 2.442, 6.146], [-5.522, 4.74, 6.19], [-12.885, 4.74, 6.19], [-14.622, 0.127, 6.499], [-7.26, 0.127, 6.499], [-3.785, 0.127, 6.499], [-11.147, 0.127, 6.499], [-1.841, 0.217, 6.425], [-9.203, 0.217, 6.425], [-5.522, 2.555, 6.552], [-12.885, 2.555, 6.552], [-3.39, 3.669, 7.439], [-10.752, 3.669, 7.439], [-0.292, 3.669, 7.439], [-7.655, 3.669, 7.439], [-4.002, 1.036, 8.054], [-11.364, 1.036, 8.054], [-7.042, 1.036, 8.054], [-14.404, 1.036, 8.054], [-1.841, 5.053, 8.748], [-9.203, 5.053, 8.748], [-5.522, 3.032, 8.93], [-12.884, 3.032, 8.93], [-14.692, 2.597, 9.038], [-7.33, 2.597, 9.038], [-3.714, 2.597, 9.038], [-11.076, 2.597, 9.038], [-1.841, 2.172, 9.087], [-9.203, 2.172, 9.087], [-5.522, 0.053, 9.427], [-12.884, 0.053, 9.427], [-0.323, 4.102, 10.169], [-7.685, 4.102, 10.169], [-3.358, 4.102, 10.169], [-10.72, 4.102, 10.169], [-7.05, 1.526, 10.67], [-14.413, 1.523, 10.676], [-3.99, 1.525, 10.674], [-11.356, 1.524, 10.674], [-1.842, 2.632, 11.384], [-9.2, 2.629, 11.381], [-5.52, 4.747, 11.668], [-12.883, 4.744, 11.671], [-0.016, -0.005, 11.774], [-7.376, -0.001, 11.767], [-3.665, -0.0, 11.774], [-11.026, -0.007, 11.766], [-1.839, 0.435, 11.896], [-9.203, 0.432, 11.874], [-5.522, 2.495, 12.058], [-12.882, 2.491, 12.06], [-3.362, 3.616, 12.77], [-10.721, 3.606, 12.767], [-0.315, 3.607, 12.768], [-7.683, 3.616, 12.765], [-3.998, 1.044, 13.412], [-11.35, 1.02, 13.414], [-7.044, 1.039, 13.397], [-14.407, 1.03, 13.42], [-1.838, 5.135, 14.212], [-9.204, 5.121, 14.181], [-5.534, 2.894, 14.324], [-12.868, 2.878, 14.322], [-0.076, 2.648, 14.309], [-7.444, 2.655, 14.305], [-3.607, 2.662, 14.311], [-10.95, 2.639, 14.305], [-1.843, 2.151, 14.528], [-9.192, 2.122, 14.504], [-5.531, 5.104, 14.797], [-12.869, 5.076, 14.804], [-0.165, 4.137, 15.348], [-7.571, 4.151, 15.348], [-3.516, 4.161, 15.343], [-10.816, 4.104, 15.376], [-8.11, 4.483, 17.269], [-8.155, 7.055, 17.397], [-10.297, 6.052, 17.421], [-12.415, 4.967, 17.589], [-10.334, 8.649, 17.289], [-12.394, 7.45, 17.385], [-14.47, 6.372, 17.429], [-16.581, 5.28, 17.522], [-14.503, 8.95, 17.301], [-16.578, 7.766, 17.418], [-18.688, 6.697, 17.419], [-6.058, 5.667, 17.544], [-18.65, 9.285, 17.318], [-6.042, 8.152, 17.442], [-6.721, 4.279, 19.46], [-6.738, 6.902, 19.512], [-8.8, 5.732, 19.395], [-10.906, 4.653, 19.477], [-8.832, 8.37, 19.372], [-10.918, 7.269, 19.433], [-13.037, 6.186, 19.531], [-15.106, 5.013, 19.461], [-13.035, 8.726, 19.444], [-15.13, 7.633, 19.439], [-17.24, 6.519, 19.488], [-19.311, 5.353, 19.462], [-17.227, 9.08, 19.449], [-19.328, 7.984, 19.449], [-5.261, 4.073, 21.502], [-5.261, 6.658, 21.502], [-7.364, 5.55, 21.502], [-9.468, 4.442, 21.502], [-7.364, 8.134, 21.502], [-9.468, 7.027, 21.502], [-11.571, 5.919, 21.502], [-13.674, 4.812, 21.502], [-11.571, 8.503, 21.502], [-13.674, 7.396, 21.502], [-15.778, 6.288, 21.502], [-17.881, 5.181, 21.502], [-15.778, 8.872, 21.502], [-17.881, 7.765, 21.502], [-8.065, 4.319, 23.557], [-8.065, 6.904, 23.557], [-10.169, 5.796, 23.557], [-12.272, 4.688, 23.557], [-10.169, 8.38, 23.557], [-12.272, 7.273, 23.557], [-14.376, 6.165, 23.557], [-16.479, 5.058, 23.557], [-14.376, 8.75, 23.557], [-16.479, 7.642, 23.557], [-18.582, 6.534, 23.557], [-5.962, 5.427, 23.557], [-18.582, 9.119, 23.557], [-5.962, 8.011, 23.557]]}, "run_times": ["search of a film's placings with PET-MAD (136 atoms): 85 s on 16 vCPUs (Intel Xeon).", "r²SCAN+rVV10 relaxation of a slab, 5 runs (56 to 136 atoms): 58 to 378 s each on 16 vCPUs (AMD EPYC, Intel Xeon).", "r²SCAN+rVV10 levels of a slab (136 atoms): 170 s on 16 vCPUs (Intel Xeon)."]}